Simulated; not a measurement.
{"formula": "Be2PN3", "space_group": "Cmc2_1", "property": "point defect", "of": {"defect": "interstitial Li"}, "method": {"name": "r²SCAN supercell at one k-point, searched from several starting structures in PBEsol, corrected for its size, and set against HSE06's band edges", "program": "VASP 6.6.1, with our DFT code for the band edges and the permittivity, and pydefect 0.10.1 for the correction"}, "notes": ["Charges from +1 to −1 were calculated, in a supercell of 96 atoms whose images lie 9.7 Å apart. There, at one mean-value k-point, away from Γ, VASP relaxed seven defect structures with PBEsol, and then, with r²SCAN, the best at each charge that the defect held. A relaxation stops, often at its first step in the second functional, once it is predicted to gain under 4 meV more in the first or 8 meV in the second, and that gain is counted. One that runs out of steps may have up to 50 meV left. The size correction (after Kumagai and Oba) uses a static permittivity of 8.3 to 9.4 by axis.", "Only its likeliest places were calculated, so a lower one may have been missed. Only the nearest neighbours are listed, so longer bonds may be left out. HSE06 often makes so wide a gap too narrow, by a few tenths of an eV or, in the widest, by over 2 eV, so levels may lie further from one edge or both than is given, and one just inside the true gap may be missed. The edges' error also passes into the formation energies of charged states, and of those with a shallow or localised carrier.", "The remaining notes are on the crystal's structure and ground state.", "The gap in r²SCAN is typically 20 to 30% too narrow, by our tests."], "caution": "Some of these results are doubtful; see the notes after them.", "structure": {"cell": {"a": 8.428, "b": 4.873, "c": 4.564}, "sites": [["Be", "8b", 0.1714, 0.1613, 0], ["P", "4a", 0, 0.3236, 0.484], ["N", "4a", 0, 0.3509, 0.8554], ["N", "8b", 0.16, 0.1733, 0.3794]], "relaxed_in": "r²SCAN", "starting_structure": "a calculated one, made by putting other elements into a structure from the Materials Project or the Crystallography Open Database and relaxing it with the learned potential PET-OMat"}, "values": {"host_band_gap_eV": 6.33, "stable_charges": [1, 0], "further_charges_may_be_stable": true, "transition_levels": [{"charges": "+1/0", "above_valence_band_eV": 5.2, "below_conduction_band_eV": 1.13, "kind": "electron localised at the defect"}], "formation_energy_with_fermi_level_at_valence_band_top_eV": {"+1": -0.68, "0": 4.52}, "formation_energy_with_fermi_level_in_mid_gap_eV": 2.49, "growth_for_these_energies": {"favours_the_defect": "most", "chemical_potentials_from_elements_at_0_K_eV": {"Li": -0.67}, "in_equilibrium_with": ["solid Be₃N₂ from the Materials Project", "solid Li₃P from the Materials Project", "solid Li₇PN₄ from the Materials Project"]}, "unpaired_electrons": {"+1": 0, "0": 1}, "capture_of_a_carrier": {"charge_before": 0, "captures": "hole", "zero_phonon_line_eV": 5.2, "relaxation_energy_eV": 2.15, "mean_phonon_energy_meV": 72, "huang_rhys_factor": 29.9, "classical_barrier_to_nonradiative_capture_eV": 1.08, "emission_peak_if_radiative_eV": 3.05, "emission_width_at_300_K_eV": 0.99}}, "ground_state": {"method": "r²SCAN", "program": "our DFT code", "energy_above_hull_meV_per_atom": 0, "magnetic_order": "none"}, "notes_on_the_results": {"notes": ["Aligned by the mean electrostatic potential, HSE06's valence-band top lies 0.71 eV below r²SCAN's, and its conduction-band bottom 0.08 eV above r²SCAN's, whose gap is 5.53 eV with the supercell's settings. Unless it is said below, a deep level stays put while those edges move, so its depth changes by that edge's shift.", "At the level (+1/0) the electron is localised on and around one P (one with 4 N neighbours). Its energy is taken from the orbital that it fills, in the distorted cell with that orbital empty, since r²SCAN would spread it out, and moves with the conduction-band bottom from r²SCAN to HSE06.", "At a charge of +1, it has 5 N at 1.78 to 2.14 Å, 3 Be at 1.86 to 2.09 Å and 1 P at 2.15 Å. At a charge of −1, it has 3 N at 1.74 to 1.85 Å, 3 Be at 1.98 to 2.08 Å and 1 P at 2.09 Å, and one P atom has moved 0.8 Å away from it. At a charge of 0 the defect has the localised electron. 37% of its orbital is on one P, with 41% in all on three N nearby. The P's 4 bonds to N, of 1.58 to 1.72 Å, lengthen by between 0.02 and 0.52 Å.", "From its element at 0 K, whatever else that would form, it costs 0.67 eV less.", "At a charge of 0 the defect can capture a hole from the valence-band top, which frees 5.20 eV. The atoms then move, by 2.2 amu^½ Å in mass-weighted distance, and give 2.15 eV to phonons, so the emission peaks at 3.05 eV. Of that relaxation, 0.23 eV is the correction for the cell's size, mostly for the ions' polarisation beyond it. The motion and its forces are only those within the cell. By the forces that set off that motion, the phonons' mean energy is 72 meV, and so the Huang–Rhys factor is 30. That makes the band 0.93 eV wide at half its height in the cold, and 0.99 eV at 300 K. The two states' parabolas cross 1.1 eV up, which is the classical barrier to capture without light. Any error in HSE06's gap passes into these energies. Stiff modes rule the phonons' mean energy, so the Huang–Rhys factor is a lower bound. In our tests in GaN, this method's emission peaks were 0.15 to 0.9 eV too low.", "At a charge of −1 the defect has more electrons than its kind usually holds. The extra electrons may be trapped on the host's atoms beside it, and no run shows whether they would be lower if trapped far away.", "A charge more negative than 0 would be unusual for this defect, and isn't counted. By this method an electron also traps itself in the perfect crystal, by perhaps 0.21 eV, so no more than the rest of its depth binds it to the defect. Whether a charge more negative than 0 is stable isn't known, since that turns on an energy that this method can't give.", "These numbers aren't settled, and are only for information. With the Fermi level at the valence-band top, the formation energy came out at 10.12 eV at a charge of −1. Counted from the valence-band top, the runs put the level (0/−1) at 5.60 eV.", "N₂ is taken as no richer than at 1000 K and 1 bar, and all else is at 0 K. With the Fermi level less than 0.68 eV above the valence-band top its energy is below zero, so it would form until it had pushed the Fermi level back."], "on_the_method": {"known_error": "This sort of defect wasn't checked systematically, but donors' levels deeper than 0.1 eV were 0.4 eV from measured ones on average, and anion vacancies' 0.6 eV; formation energies were 0.5 eV off for Schottky and Frenkel pairs, nearly all in halides, and a like calculation of neutral oxygen vacancies was 0.8 eV off."}}, "run_times": {"this_property": ["Our DFT code, r²SCAN single point (12 atoms, 90 k-points): 3 s on 4 vCPUs (AMD EPYC 9R45).", "Our DFT code, HSE06 single point with band energies (12 atoms, 64 k-points, bands at 4 k-points): 15 s on 16 vCPUs (AMD EPYC).", "Our DFT code, r²SCAN single point with band energies (12 atoms, 216 k-points, bands at 4 k-points): 4 s on 4 vCPUs (AMD EPYC 9R45).", "Our DFT code, r²SCAN DFPT Γ-point phonons, permittivity and Born charges with their ground state (12 atoms, 90 k-points, further k-points of its own for the field's response): 14 s on 16 vCPUs (AMD EPYC).", "pydefect, finite-size charge corrections, 15 runs: 2 to 3 s each on 4 vCPUs (Intel Xeon), summing to 31 s.", "Its runs, timed or not, include those on the perfect crystal, and any on an element, but not those behind its hull of competing phases."]}}